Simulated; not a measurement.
{"formula": "Cs2LiNpCl6", "space_group": "Fm-3m", "property": "relaxed structure and formation energy", "method": {"name": "r²SCAN+rVV10", "program": "dft", "known_error": "On compounds of Pa to Cm in our tests, with or without rVV10, it missed over 50 measured formation enthalpies by 0.07 to 0.08 eV per atom and 147 volumes by 2.2% on average."}, "notes": ["A learned potential took the relaxation's first steps, and DFT finished it. No distortion of lower symmetry was looked for, except any that an order of spins or orbitals brings, so the crystal may be unstable against one.", "In our tests the cohesive energies of Th to Cm missed by up to 1 eV per atom.", "The formation energy is relative to bcc Cs, bcc Li, α-Np and Cl₂ molecules.", "A partly filled 5f shell has several states in r²SCAN, and a calculation can end in one that is up to 0.1 eV per atom above the lowest, with another gap and another ranking of the magnetic orders.", "The moments on neptunium are the spins alone, without the orbital moment, which opposes the spin and is usually as large or larger. The real moments on neptunium, and their order, may be quite different, or they may vanish.", "Neptunium has no stable isotope, so this crystal is radioactive.", "r²SCAN+rVV10 can choose the wrong magnetic order, or give one to a crystal that really has none."], "caution": "Some of these results are doubtful; see the notes after them.", "structure": {"cell": {"a": 10.544}, "sites": [["Cs", "8c", 0.25, 0.25, 0.25], ["Li", "4a", 0, 0, 0], ["Np", "4b", 0.5, 0.5, 0.5], ["Cl", "24e", 0.2421, 0, 0]], "relaxed_in": "r²SCAN+rVV10", "before_relaxation": {"source": "a calculated one from the Alexandria database", "space_group": "Fm-3m", "cell": {"a": 10.752}, "sites": [["Cs", "8c", 0.25, 0.25, 0.25], ["Li", "4a", 0, 0, 0], ["Np", "4b", 0.5, 0.5, 0.5], ["Cl", "24e", 0.2462, 0, 0]]}}, "values": {"formation_energy_eV_per_atom": -2.406, "cohesive_energy_eV_per_atom": 4.0, "band_gap_eV": 1.84, "gap_is_direct": false, "least_direct_gap_eV": 1.86, "density_g_per_cm3": 4.09, "volume_Å3_per_atom": 29.31, "magnetic_order": "ferromagnetic", "kind_of_order_is_decided_in_this_method": false, "net_moment_μB_per_formula_unit": 4.0, "dimensions_of_bonding": 3, "is_polar": false, "nearest_neighbours_Å": {"Li–Cl": 2.55, "Np–Cl": 2.72, "Cs–Cl": 3.73}, "neighbours": {"Cs": "12 Cl at 3.73 Å [CsCl₁₂ cuboctahedron]", "Li": "6 Cl at 2.55 Å [LiCl₆ octahedron]", "Np": "6 Cl at 2.72 Å [NpCl₆ octahedron]", "Cl": "1 Li at 2.55 Å, 1 Np at 2.72 Å and 4 Cs at 3.73 Å"}}, "notes_on_the_results": {"notes": ["Through its 6 Cl, Li shares corners with 6 Np. Through its 6 Cl, Np shares corners with 6 Li. That count leaves out Cs.", "No energy above the hull was calculated in this method.", "The magnetic order is undecided, since the lowest states are too close to rank with confidence. The spins lie 7.4 Å or more apart and hardly couple, so they would be paramagnetic at all but the lowest temperatures.", "An order of the f orbitals strains the crystal by up to 0.3% and shifts atoms by up to 0.02 Å, which is averaged out in the structure that is given.", "Both edges of the gap belong to the majority spin. Its gap is called direct or indirect in the zone of the calculated cell, which is twice as large as the crystal's primitive cell and folds its bands. r²SCAN puts the filled 5f levels of neptunium too high and the empty ones too low, so the real gap may be much wider than r²SCAN's, as it was by 1.5 to 2 eV in our tests of three dioxides.", "The f electrons can settle in several states here, and a plain start needn't reach the lowest. So after a first relaxation and search of the magnetic orders, the DFT code searched for it, on coarse settings and with no symmetry imposed. The r²SCAN+rVV10 structure and order were then found again, starting from that search's orbitals, which may have less symmetry than the structure that is given. A lower state may still exist, as in a larger cell. Each search of the orbitals was also tried with a negligible U, of 10⁻⁶ eV, which can change where it ends. The crystal isn't compared with competing phases, since their orbitals weren't searched in that way. The ground state wasn't run with spin–orbit coupling, since such a run can't be started from chosen orbitals here."]}, "run_times": {"relaxation_and_ground_state": ["The learned potential PET-OMat, first guess at the structure, which DFT may not use (10 atoms): 9 s on 4 vCPUs (AMD EPYC).", "r²SCAN+rVV10 single point, 19 runs (spin-polarised): from 28 s (10 atoms, 4×4×4 k-mesh, light settings) to 8.4 min (40 atoms, 8 k-points, light settings) on 4 vCPUs, summing to 61 min.", "r²SCAN+rVV10 single point, 5 runs (spin-polarised): from 20 s (20 atoms, 32 k-points, light settings) to 3.4 min (80 atoms, 4 k-points, light settings) on 16 vCPUs, summing to 9.5 min.", "r²SCAN+rVV10 single point (20 atoms, 32 k-points, spin-polarised): 2.7 min on 8 vCPUs (Intel Xeon).", "r²SCAN+rVV10 relaxation, 7 runs (spin-polarised): from 35 s (10 atoms, 4×4×4 k-mesh, 5 steps) to 14 min (40 atoms, 36 k-points, 2 steps) on 16 vCPUs, summing to 32 min.", "r²SCAN+rVV10 relaxation (20 atoms, 18 k-points, spin-polarised, 10 steps): 33 min on 4 vCPUs (Intel Xeon).", "r²SCAN+rVV10 search for the lowest filling of the orbitals, 2 runs (20 atoms, 4 k-points, spin-polarised, light settings): 75 s to 2.7 min each on 8 vCPUs (Intel Xeon).", "r²SCAN+rVV10 search for the lowest filling of the orbitals, 2 runs (20 atoms, 4 k-points, spin-polarised, light settings): 6.7 to 19 min each on 4 vCPUs (Intel Xeon).", "r²SCAN+rVV10 single point with band energies (20 atoms, 72 k-points, bands at 62 k-points, spin-polarised): 3.2 min on 16 vCPUs (Intel Xeon).", "r²SCAN+rVV10 single point with band energies (20 atoms, 72 k-points, bands at 29 k-points, spin-polarised): 9.4 min on 4 vCPUs (Intel Xeon).", "Together these used 21 vCPU-hours."]}}